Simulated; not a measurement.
{"formula": "Na3Ni2SnO6", "space_group": "P-1", "property": "Mössbauer parameters", "of": {"nucleus": "119Sn"}, "method": {"name": "r²SCAN", "program": "dft", "known_error": "In our tests its isomer shifts missed 27 measured ones by 0.12 mm/s on average, and its splittings were typically a quarter off, and too large for tin(II)."}, "notes": ["The parameters are for atoms at rest. Velocities are for the γ ray of 23.87 keV. They are calculated without the U, on the structure and in the magnetic order that r²SCAN+U gave. The splitting has the sign of eQVzz, for the excited level's tabulated quadrupole moment Q of −132 mb (Stone, IAEA, INDC(NDS)-0833, 2021).", "The hyperfine field rests on the calculated magnetic order, leaves out its orbital and dipolar parts, and isn't given as a value. At Sb in Pd₂MnSb it was 15% too large (Phys. Rev. C 13, OSTI 7362589).", "The isomer shift is against CaSnO₃ or SnO₂, from the density at the nucleus by a straight line that is fitted to the measured shifts of 27 sites. How well it ranks similar crystals hasn't been tested.", "Spin–orbit coupling is left out, which can move the gradients at and beside Sn. In our tests it moved some heavy elements' by next to nothing, and Bi's in Bi₂Se₃ by over half.", "The gradients are those of the magnetic state, whose order, uneven filling of the orbitals or slight distortion can give a site a gradient or an asymmetry that the structure's symmetry forbids.", "The remaining notes are on the crystal's structure and ground state.", "In our tests on oxides of divalent Mn or Ni, the gap in r²SCAN with a U was mostly too narrow, by up to 1.8 eV.", "r²SCAN+U can choose the wrong magnetic order, or give one to a crystal that really has none."], "caution": "The crystal's structure or ground state is in some doubt; see the notes after the results.", "values": {"sites": {"Sn": {"isomer_shift_mm_per_s": 0.34, "quadrupole_splitting_mm_per_s": -0.58, "Vzz_1e21_V_per_m2": 6.73, "asymmetry": 0.53, "Vzz_axis": "at 75° to its shortest bond (to O)", "contact_hyperfine_field_T": null}}}, "structure": {"cell": {"a": 5.248, "b": 5.25, "c": 10.818, "alpha": 80.02, "beta": 85.78, "gamma": 61.43}, "sites": [["Na", "1a", 0, 0, 0], ["Na", "1g", 0, 0.5, 0.5], ["Na", "2i", 0.3457, 0.3285, 0.9983], ["Na", "2i", 0.3481, 0.8245, 0.5003], ["Ni", "2i", 0.3312, 0.5824, 0.2498], ["Ni", "2i", 0.3324, 0.0824, 0.7498], ["Sn", "2i", 0.0039, 0.2543, 0.2495], ["O", "2i", 0.0033, 0.6144, 0.1412], ["O", "2i", 0.0217, 0.1106, 0.651], ["O", "2i", 0.3264, 0.2169, 0.3574], ["O", "2i", 0.3279, 0.7377, 0.849], ["O", "2i", 0.33, 0.435, 0.6518], ["O", "2i", 0.3501, 0.9529, 0.1521]], "relaxed_in": "r²SCAN+U (U = 2.4 eV on Ni)", "starting_structure": "a calculated one from the Alexandria database"}, "ground_state": {"method": "r²SCAN+U", "program": "dft", "energy_above_hull_meV_per_atom": 11, "magnetic_order": "ferromagnetic", "kind_of_order_is_decided_in_this_method": false}, "notes_on_the_results": {"notes": ["At Sn the calculation gives a contact hyperfine field of −9.1 T, counted as positive along the crystal's net spin moment.", "By Löwdin's projections, Sn's valence shell holds 0.88 s and 1.58 p electrons, of which the p orbital along the axis of Vzz holds 0.52 electrons, and the two across it 0.53 each on average. These counts move charge from anions to cations, so they compare only between sites with like neighbours, and to about 0.03 electron. In our tests an imbalance of under 0.2 electron followed the gradient poorly. In a few test crystals an s electron was worth about +3.6 mm/s of shift, and a p electron −0.4.", "The remaining notes are on the crystal's structure and ground state.", "The crystal's relaxation began in space group C2/m with 12 atoms in the primitive cell, and didn't keep that symmetry.", "The magnetic order is undecided, since the lowest states are too close to rank with confidence.", "The electrons with a U may settle in several states, and this is the lowest that a search found in this cell."]}, "run_times": {"this_property": ["r²SCAN single point, 3 runs (48 atoms, spin-polarised): from 63 s (20 k-points) to 82 s (72 k-points) on 16 vCPUs, summing to 3.7 min.", "r²SCAN single point with electric field gradients (48 atoms, 72 k-points, spin-polarised): 59 s on 16 vCPUs (AMD EPYC).", "Together these used 74 vCPU-minutes."]}}